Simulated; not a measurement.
{"film": "amorphous SiOCN with 11% H", "guest": "Nb", "charge": "0", "method": "Plane-wave PAW DFT in our DFT code, at Γ, in fixed periodic cells with one added atom of the guest. Many starts were proposed by a learned potential, and r²SCAN found every structure here, with a cutoff of 330 eV, coarse grids and a held total spin. Energies are single points at those structures, with a free spin and the program's search for lower electronic states, in r²SCAN, r²SCAN+rVV10 and PBEsol at 570 eV, and in HSE06 and DD-PBE0 at 510 eV. (The cutoffs are smooth, and the program's warnings quote their upper ends, 10% higher.) Another method may prefer another site, spin or path than r²SCAN's. DD-PBE0 is PBE0 with 1/ε∞ of exact exchange, here 0.36. A full shell with a wide gap was tested for a magnetic state only in r²SCAN. There is no spin–orbit coupling, and no thermal or zero-point term. A cell's highest filled and lowest empty Kohn–Sham levels are given where they lie at the guest, shifted for its images, which can put them outside the gap.", "cells": "The film is modelled by 5 periodic cells, with no surface, which were chosen from 12 for a low energy and a wide gap. Each was built from chosen groups, with no dangling bond, by Wooten, Winer and Weaire's bond switching on our own rough springs, at a chosen 2.25 g/cm³, so its chemistry is assumed, and a deposited film has more defects. The learned potential PET-MAD-S 1.6 then relaxed each, with or without a brief anneal, and kept whichever of 40 or more local disturbances lowered it, and r²SCAN+rVV10 relaxed it to zero stress. This record uses 3 of them.", "check_against_measurements": "This film and charge haven't been checked. In the method's main check, which it missed, singly charged ions' barriers in SiO₂ and As₂Se₃ were about a quarter too low. Six looser comparisons were from 56% too low to 31% too high, and four disputed or doubtful measurements were missed by factors of 2 to 9.", "known_errors": "Cells' barriers scatter by a median 21% of their mean. A missed chain leaves a barrier too high, and a missed site too low. Searched twice as hard from another seed, 11 barriers under 2.8 eV moved by a mean of 7% (37% at worst). Higher ones are usually too high: 11 moved by a mean of 12% (39% at worst), mostly downwards. The RPA, at r²SCAN's structures, differed from 113 full shells' barriers by a mean of 4%, and VASP's r²SCAN from 14 barriers by 1%. In cells four times as large, 9 barriers at charge +1 moved by a mean of 1.4%, and 3 other saddles weren't found again. Real films have rarer and deeper traps, and other defects, than a few small cells do.", "film_alone": {"atoms_in_a_cell": {"Si": 40, "O": 40, "N": 18, "C": 10, "H": 14}, "density_g_per_cm3": 2.35, "r²SCAN_permittivity_at_Γ_as_a_median_of_three_cells": {"static": 4.79, "optical": 2.75}, "gap_at_Γ_eV": {"r²SCAN": 4.75, "r²SCAN+rVV10": 4.66, "PBEsol": 4.15, "HSE06": 5.63, "DD-PBE0": 7.36}}, "definitions": "A cell's barrier is the highest top on the lowest chain of hops found that takes the guest from its lowest site to a site at least 10 Å away, and counts from the lowest site. The search, in r²SCAN, pulled the guest from the low sites in many directions, ran elastic bands between some of them, converged the saddles that mattered, and relaxed to both sides of each. The other methods were run only at the first site and r²SCAN's one or two highest tops, so they can miss their own highest. It's that atom's own barrier, with no field and no other defect. The charge is the whole cell's, and the barrier has no correction for its images. The film's strain energy is that of its atoms as they stand, with the guest taken away, over the untouched film. Its lasting change compares the last site with the first, each emptied and relaxed. Two of the film's atoms count as bonded up to 0.33 Å over their covalent radii's sum, unless both are Si, Ge, B or P and they share two or more N, O or C neighbours. A bond is listed as broken or made only if their distance also changes by over 0.5 Å, and a metal's contacts with metals, Si or Ge aren't listed.", "this_charge's_mean_energy_over_the_stablest_at_mid-gap_eV": {"r²SCAN": 0.0, "HSE06": 0.0}, "mean_barrier_eV": {"r²SCAN": 3.45, "r²SCAN+rVV10": 3.43, "PBEsol": 3.53, "HSE06": 3.37, "DD-PBE0": 3.43}, "methods_spread_percent_of_r²SCAN's": 5, "methods_agree_on_the_cells'_order": true, "rates": {"about": "log₁₀ of the rate a second of such a move, from each method's mean barrier, with an assumed prefactor of 10¹³ a second, no field, and the film and the charge unchanged. An error of 0.2 eV is 1.5 powers of ten at 400 °C.", "100 °C": {"r²SCAN": -33.6, "r²SCAN+rVV10": -33.3, "PBEsol": -34.7, "HSE06": -32.5, "DD-PBE0": -33.3, "r²SCAN's_slowest_and_fastest_cells": [-45.8, -17.7]}, "400 °C": {"r²SCAN": -12.8, "r²SCAN+rVV10": -12.7, "PBEsol": -13.4, "HSE06": -12.2, "DD-PBE0": -12.7, "r²SCAN's_slowest_and_fastest_cells": [-19.6, -4.0]}}, "by_cell": {"cell 1": {"search": "5 paths that a learned potential proposed, 580 pulls (165 of them drawing together atoms of the film that had lost a bond) and 24 bands met 274 sites and 69 converged saddles, in 22,036 force calls, of which the last 3,889 gained little or nothing.", "barrier_eV": {"r²SCAN": 2.27, "r²SCAN+rVV10": 2.27, "PBEsol": 2.26, "HSE06": 2.21, "DD-PBE0": 2.28}, "r²SCAN": {"lowest_site": {"film's_bonds_changed": {"broken": {"Si–O": 1, "Si–C": 1, "N–H": 1}, "made": {"Si–H": 1}}, "guest's_Bader_charge_e": 1.76, "cell's_moment_μB": 1.0, "guest's_Hirshfeld_moment_μB": 0.84, "highest_filled_level": {"over_the_film's_valence_edge_eV": 2.14, "share_on_the_guest": 0.68}, "lowest_empty_level": {"over_the_film's_valence_edge_eV": 3.54, "share_on_the_guest": 0.62}, "film's_strain_energy_eV": 9.19}, "highest_top": {"distance_from_the_lowest_site_Å": 1.8, "film's_bonds_changed_since_then": {"broken": {"Si–H": 1, "Si–O": 1}, "made": {"Si–O": 1, "Si–C": 1, "N–H": 1}}, "neighbours_Å": "O 2.06, O 2.31, Si 2.34, N 2.38, N 2.48, N 2.65", "guest's_Bader_charge_e": 1.4, "cell's_moment_μB": 3.0, "guest's_Hirshfeld_moment_μB": 2.06, "highest_filled_level": {"over_the_film's_valence_edge_eV": 3.07, "share_on_the_guest": 0.47}, "lowest_empty_level": {"over_the_film's_valence_edge_eV": 4.16, "share_on_the_guest": 0.44}, "film's_strain_energy_eV": 7.93}, "hops": [{"neighbours_at_the_top_Å": "H 1.80, N 2.09, O 2.28, Si 2.65", "neighbours_there_Å": "O 1.94, O 1.95, N 2.03, Si 2.43, Si 2.50, O 2.55", "guest_moves_Å": 4.1, "film's_largest_move_Å": 4.6, "lesser_sites_passed": 8}, {"neighbours_at_the_top_Å": "O 1.76, N 2.20, O 2.40, Si 2.61, Si 2.61, N 2.70", "guest_moves_Å": 1.3, "film's_largest_move_Å": 2.7, "lesser_sites_passed": 1}, {"neighbours_at_the_top_Å": "O 2.06, O 2.31, Si 2.34, N 2.38, N 2.48, N 2.65", "guest_moves_Å": 2.4, "film's_largest_move_Å": 2.2, "lesser_sites_passed": 3}, {"neighbours_at_the_top_Å": "H 1.78, O 1.96, N 1.98, N 2.15, Si 2.70, N 2.92", "neighbours_there_Å": "H 1.71, N 1.92, N 2.07", "guest_moves_Å": 2.0, "film's_largest_move_Å": 1.9, "lesser_sites_passed": 3}, {"neighbours_at_the_top_Å": "H 1.74, N 2.07, N 2.18, O 2.75", "guest_moves_Å": 3.1, "film's_largest_move_Å": 6.1, "lesser_sites_passed": 4}, {"neighbours_there_Å": "H 1.78, C 2.20, O 2.28, O 2.36, Si 2.50, O 2.57", "guest_moves_Å": 10.0, "film's_largest_move_Å": 2.6, "lesser_sites_passed": 10}], "film's_bonds_changed_at_the_end": {"broken": {"Si–H": 1, "Si–C": 1}, "made": {"Si–O": 1, "Si–C": 1}}, "lasting_change_in_the_film_eV": -2.07}}, "cell 2": {"search": "10 paths that a learned potential proposed, 381 pulls (126 of them drawing together atoms of the film that had lost a bond) and 10 bands met 301 sites and 61 converged saddles, in 19,902 force calls, of which the last 7,338 gained little or nothing.", "barrier_eV": {"r²SCAN": 3.72, "r²SCAN+rVV10": 3.69, "PBEsol": 3.81, "HSE06": 3.66, "DD-PBE0": 3.57}, "r²SCAN": {"lowest_site": {"film's_bonds_changed": {"broken": {"N–H": 2}}, "neighbours_Å": "H 1.75, H 1.77, N 2.01, N 2.05, O 2.44", "guest's_Bader_charge_e": 1.93, "cell's_moment_μB": 1.0, "guest's_Hirshfeld_moment_μB": 0.88, "highest_filled_level": {"over_the_film's_valence_edge_eV": 1.53}, "lowest_empty_level": {"over_the_film's_valence_edge_eV": 3.41, "share_on_the_guest": 0.6}, "film's_strain_energy_eV": 9.99}, "highest_top": {"distance_from_the_lowest_site_Å": 7.9, "film's_bonds_changed_since_then": {"broken": {"N–H": 1}, "made": {"N–H": 2}}, "guest's_Bader_charge_e": 1.31, "cell's_moment_μB": 3.0, "guest's_Hirshfeld_moment_μB": 2.48, "highest_filled_level": {"over_the_film's_valence_edge_eV": 1.9, "share_on_the_guest": 0.73}, "lowest_empty_level": {"over_the_film's_valence_edge_eV": 3.55, "share_on_the_guest": 0.61}, "film's_strain_energy_eV": 6.33, "atoms_within_3.6_Å_of_the_guest_xyz": "H -1.60 -0.75 0.20; O 0.17 -1.39 -1.79; O 0.70 1.01 -1.92; H -0.51 2.11 0.71; H -1.23 0.11 2.10; O 2.21 1.44 -0.04; Si 1.38 -0.45 -2.39; C -0.30 2.80 -0.13; Si 1.26 2.35 -1.08; H -0.22 1.56 2.51; C -0.90 0.80 2.91; N 1.33 -3.03 -0.09; Si 0.56 -2.99 -1.61; C 3.07 -0.86 -1.67"}, "hops": [{"top_eV": 1.63, "next_site_eV": 0.07, "neighbours_there_Å": "H 1.74, H 1.76, N 2.04, N 2.16, O 2.25", "guest_moves_Å": 2.2, "film's_largest_move_Å": 2.6, "lesser_sites_passed": 3}, {"top_eV": 2.36, "neighbours_at_the_top_Å": "H 1.76, H 1.92, N 2.10, O 2.25", "next_site_eV": 1.35, "neighbours_there_Å": "H 1.82, N 2.07, H 2.31, O 2.35", "guest_moves_Å": 0.4, "film's_largest_move_Å": 2.7, "lesser_sites_passed": 1}, {"top_eV": 3.2, "neighbours_at_the_top_Å": "H 1.81, O 2.20, N 2.52, O 2.77", "next_site_eV": 2.41, "neighbours_there_Å": "H 1.76, N 2.26, O 2.32, H 2.35, O 2.57", "guest_moves_Å": 4.5, "film's_largest_move_Å": 5.2, "lesser_sites_passed": 2}, {"top_eV": 3.72, "next_site_eV": 2.5, "guest_moves_Å": 3.5, "film's_largest_move_Å": 2.7, "lesser_sites_passed": 2}, {"top_eV": 2.96, "top_is": "the highest point of a pull or a band, as no saddle converged", "neighbours_at_the_top_Å": "H 1.78, O 2.08, O 2.41, O 2.57, O 2.70", "next_site_eV": 2.47, "neighbours_there_Å": "H 1.76, O 2.29, O 2.35, O 2.46, O 2.66", "guest_moves_Å": 1.6, "film's_largest_move_Å": 2.2, "lesser_sites_passed": 1}, {"top_eV": 3.27, "top_is": "the highest point of a pull or a band, as no saddle converged", "neighbours_at_the_top_Å": "H 1.75, O 2.46, O 2.49, O 2.52, O 2.58, O 2.71", "next_site_eV": 3.04, "neighbours_there_Å": "H 1.74, O 2.40, O 2.42, O 2.46, O 2.55", "guest_moves_Å": 1.5, "film's_largest_move_Å": 1.5}], "film's_bonds_changed_at_the_end": {"broken": {"N–H": 1}, "made": {"N–H": 2}}, "lasting_change_in_the_film_eV": 2.33}}, "cell 3": {"search": "13 paths that a learned potential proposed, 297 pulls (102 of them drawing together atoms of the film that had lost a bond) and 11 bands met 204 sites and 57 converged saddles, in 14,908 force calls, of which the last 7,299 gained little or nothing.", "barrier_eV": {"r²SCAN": 4.35, "r²SCAN+rVV10": 4.33, "PBEsol": 4.53, "HSE06": 4.25, "DD-PBE0": 4.44}, "r²SCAN": {"lowest_site": {"film's_bonds_changed": {"broken": {"Si–O": 4}, "made": {"Si–O": 1}}, "neighbours_Å": "O 1.93, O 1.93, O 1.96, Si 2.45", "guest's_Bader_charge_e": 2.02, "cell's_moment_μB": 1.0, "guest's_Hirshfeld_moment_μB": 0.38, "highest_filled_level": {"over_the_film's_valence_edge_eV": 1.9, "share_on_the_guest": 0.32}, "lowest_empty_level": {"over_the_film's_valence_edge_eV": 3.14, "share_on_the_guest": 0.34}, "film's_strain_energy_eV": 10.92, "atoms_within_3.6_Å_of_the_guest_xyz": "O -1.55 1.04 0.50; O 0.89 1.61 -0.58; O 0.49 -1.13 1.53; Si -0.12 -1.15 -2.16; Si -2.19 0.89 -1.01; O -2.18 -1.64 1.09; O 2.65 1.08 1.14; H -0.81 2.86 0.84; Si 2.17 2.28 0.14; Si 0.53 -2.30 2.66; H -0.96 2.38 2.51"}, "highest_top": {"distance_from_the_lowest_site_Å": 7.5, "film's_bonds_changed_since_then": {"broken": {"Si–O": 2, "Si–C": 1}, "made": {"Si–O": 4}}, "guest's_Bader_charge_e": 1.49, "cell's_moment_μB": 1.0, "guest's_Hirshfeld_moment_μB": 1.56, "highest_filled_level": {"over_the_film's_valence_edge_eV": 2.38, "share_on_the_guest": 0.6}, "lowest_empty_level": {"over_the_film's_valence_edge_eV": 3.17, "share_on_the_guest": 0.69}, "film's_strain_energy_eV": 7.36}, "hops": [{"neighbours_at_the_top_Å": "O 1.85, C 2.25, O 2.26, N 2.57, Si 2.57", "neighbours_there_Å": "H 1.76, C 1.96, O 2.36, Si 2.60, N 2.85", "guest_moves_Å": 3.1, "film's_largest_move_Å": 2.4, "lesser_sites_passed": 8}, {"neighbours_at_the_top_Å": "H 1.75, C 1.84, Si 2.55, Si 2.65, N 2.69, N 2.75", "neighbours_there_Å": "H 1.80, C 1.87, O 2.19, Si 2.49", "guest_moves_Å": 1.1, "film's_largest_move_Å": 1.8, "lesser_sites_passed": 1}, {"neighbours_at_the_top_Å": "H 1.80, C 1.93, O 2.29, Si 2.48", "guest_moves_Å": 2.0, "film's_largest_move_Å": 2.6, "lesser_sites_passed": 1}, {"neighbours_there_Å": "O 1.92, Si 2.47, N 2.63", "guest_moves_Å": 2.2, "film's_largest_move_Å": 2.2, "lesser_sites_passed": 2}, {"neighbours_there_Å": "O 2.01, O 2.18, O 2.32, O 2.35, Si 2.39, Si 2.58, C 2.61", "guest_moves_Å": 2.9, "film's_largest_move_Å": 2.6, "lesser_sites_passed": 4}, {"neighbours_at_the_top_Å": "O 2.03, O 2.04, O 2.30, N 2.41, Si 2.41, Si 2.49", "neighbours_there_Å": "O 1.91, O 1.94, Si 2.53, Si 2.62, O 2.81", "guest_moves_Å": 3.3, "film's_largest_move_Å": 2.5, "lesser_sites_passed": 3}], "film's_bonds_changed_at_the_end": {"broken": {"Si–O": 3}, "made": {"Si–O": 4}}, "lasting_change_in_the_film_eV": -2.61}}}, "doubts": ["Some of these results are doubtful; see the notes after them."], "notes_on_the_results": {"doubts": ["At the highest top in cell 1, the state in r²SCAN, r²SCAN+rVV10, HSE06 and DD-PBE0 has a moment of about 3 μB, but the structure was found with 1.", "At the highest top in cell 1, the program questions the state or energy in r²SCAN, r²SCAN+rVV10, PBEsol, HSE06 and DD-PBE0 (changed_orbitals).", "At the highest top in cell 2, the state in r²SCAN, r²SCAN+rVV10, PBEsol, HSE06 and DD-PBE0 has a moment of about 3 μB, but the structure was found with 1.", "In cell 2 the single points put the barrier far from the search's own, so an electronic state probably differs.", "In cell 2 the guest leaves the film damaged, so a lower way probably exists, which may be a collective one.", "At the highest top in cell 3, in r²SCAN, r²SCAN+rVV10, HSE06 and DD-PBE0, much of the spin lies in the film, away from the guest."]}, "run_times": ["further relaxations at one charge, in r²SCAN at the searches' cutoff, in our DFT code, 3 runs (123 atoms): 181 to 196 s each on one H100.", "a stretch of the search for hops, in r²SCAN at the searches' cutoff, in our DFT code, 9 runs (123 atoms): 258 to 4,232 s each on one H100.", "searches for saddles and their ends with a learned potential, and not DFT, 6 runs (123 atoms): 619 to 948 s each on one shared H100.", "saddles from proposed paths, in r²SCAN at the searches' cutoff, in our DFT code, 3 runs (123 atoms): 428 to 905 s each on one H100.", "bands that could complete a lower chain, in r²SCAN at the searches' cutoff, in our DFT code (123 atoms): 215 s on one H100.", "single points in r²SCAN, with the search for lower states, in our DFT code, 12 runs (122 to 123 atoms): 74 to 1,323 s each on 8 vCPUs (AMD EPYC 9755).", "single points in r²SCAN, then r²SCAN+rVV10, then PBEsol, with the search for lower states, in our DFT code, 8 runs (123 atoms): 197 to 560 s each on 8 vCPUs (AMD EPYC 9755).", "single points in HSE06, then DD-PBE0, with the search for lower states, in our DFT code, 8 runs (123 atoms): 27 to 78 s each on one H100.", "relaxations of the film with the guest taken out, in r²SCAN at the searches' cutoff, in our DFT code, 3 runs (122 atoms): 388 to 636 s each on 4 vCPUs (AMD EPYC 9755)."]}